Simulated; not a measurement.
{"formula": "Cu4O3", "space_group": "I4_1/amd", "property": "altermagnetism and spin splitting", "method": {"name": "r²SCAN", "program": "dft", "known_error": "Its classing of a given order agreed with a second analysis for all 137 antiferromagnets in our tests, so it is as sure as the calculated order and structure."}, "notes": ["These values belong to the calculated collinear order, which may well not be the real one, and another order would have others.", "The remaining notes are on the crystal's structure and ground state.", "r²SCAN binds monovalent Cu in oxides too weakly against divalent Cu and the metal, by about 0.1 eV for each Cu atom in our test against measurement. So it makes Cu₂O unstable against CuO and Cu, though the real one is stable.", "r²SCAN can choose the wrong magnetic order, or give one to a crystal that really has none."], "caution": "The crystal's structure or ground state is in some doubt; see the notes after the results.", "structure": {"origin_choice": 2, "cell": {"a": 5.799, "c": 9.845}, "sites": [["Cu", "8c", 0, 0, 0], ["Cu", "8d", 0, 0, 0.5], ["O", "4a", 0, 0.75, 0.125], ["O", "8e", 0, 0.25, 0.1366]], "relaxed_in": "r²SCAN", "starting_structure": "a measured one from the Crystallography Open Database"}, "values": {"is_altermagnet": false, "largest_spin_moment_within_a_sphere_μB": 0.57, "best_other_order_less_best_altermagnet_meV_per_magnetic_atom": -8.7}, "measured": ["Measured: ordered moment 0.46 μB (for Cu, on Cu²⁺, the only magnetic site, by neutron diffraction, on a natural single crystal).", "Measured: ordered moment 0.46 μB (single crystal, for Cu, single-crystal neutron diffraction)."], "ground_state": {"method": "r²SCAN", "program": "dft", "energy_above_hull_meV_per_atom": 13, "magnetic_order": "antiferromagnetic"}, "notes_on_the_results": {"notes": ["In the calculated order, spins are opposed in half of the Cu1–Cu1 pairs at 2.90 Å and in 3/4 at 3.20 Å. An element's sites are numbered as they come in the structure. The real crystal's pattern can be another.", "It isn't an altermagnet, since a translation takes one spin's atoms to the other's, which makes the two spins' bands the same at every k-point. Of the orders that were searched, the best altermagnet lies 8.7 meV per Cu higher. That compares the best order of each sort on the structure and k-points of the search's rougher runs, and so leaves out what each gains by relaxing.", "The remaining notes are on the crystal's structure and ground state.", "In its magnetic order, a distortion strains the crystal by up to 0.4% and shifts atoms by up to 0.02 Å, which is averaged out in the structure that is given.", "Without a U, the gap in r²SCAN of a compound with moments on an open d shell can be several times too narrow."]}}